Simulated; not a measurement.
{"formula": "LaInO3", "space_group": "R-3c", "property": "relaxed structure and formation energy", "method": {"name": "r²SCAN", "program": "dft", "known_error": "On oxides and halides in our tests, it missed measured formation enthalpies by 0.07 eV per atom and volumes by 1% on average. Its competing phases and elements may have used any of our builds. Put on one zero, their energies agreed within 0.13 meV per atom in nine of ten, but about one magnetic run in fifty ended in another state."}, "notes": ["The hull is built from a list of measured and predicted phases of these elements, in the same method. Most of those were relaxed by a learned potential and then loosely by DFT, which in a few left the potential's cell as it was.", "The formation energy is relative to double hcp La, tetragonal In and O₂ molecules.", "The gap in r²SCAN is typically 20 to 30% too narrow, by our tests."], "structure": {"cell": {"a": 5.891, "c": 14.05}, "sites": [["La", "6a", 0, 0, 0.25], ["In", "6b", 0, 0, 0], ["O", "18e", 0.3977, 0, 0.25]], "relaxed_in": "r²SCAN", "before_relaxation": {"source": "a guess, made by putting other elements into a known structure and scaling its cell", "space_group": "R-3c", "cell": {"a": 5.926, "c": 14.257}, "sites": [["La", "6a", 0, 0, 0.25], ["In", "6b", 0, 0, 0], ["O", "18e", 0.4309, 0, 0.25]]}}, "values": {"formation_energy_eV_per_atom": -2.758, "energy_above_hull_meV_per_atom": 40, "cohesive_energy_eV_per_atom": 5.73, "band_gap_eV": 3.62, "gap_is_direct": true, "least_direct_gap_eV": 3.62, "density_g_per_cm3": 7.12, "volume_Å3_per_atom": 14.08, "magnetic_order": "none", "dimensions_of_bonding": 3, "is_polar": false, "nearest_neighbours_Å": {"In–O": 2.15, "La–O": 2.34}, "neighbours": {"La": "9 O (3 at 2.34 and 6 at 2.96 Å) [3 more O at 3.55 Å]", "In": "6 O at 2.15 Å [InO₆ octahedron, angles 87 to 93°]", "O": "2 In at 2.15 Å and 3 La (1 at 2.34 and 2 at 2.96 Å)"}, "shortest_distances_of_other_pairs_Å": {"La–In": 3.51}, "lowest_mixture_of_other_formulas": [{"formula": "In2O3", "space_group": "Ia-3", "share_of_atoms": 0.5, "formation_energy_eV_per_atom": -1.851, "structure_is_from": "the Materials Project"}, {"formula": "La2O3", "space_group": "P-3m1", "share_of_atoms": 0.5, "formation_energy_eV_per_atom": -3.683, "structure_is_from": "the Materials Project"}], "energy_above_that_mixture_meV_per_atom": 8}, "measured": ["Measured on LaInO3 (Pnma): volume 13.97 Å³/atom (295 K, diffraction)."], "notes_on_the_results": {"notes": ["DFT reaches this structure both by itself and after a learned potential has taken the relaxation's first steps. No distortion of lower symmetry was looked for, except any that an order of spins or orbitals brings, so the crystal may be unstable against one.", "Through its 9 O, La shares faces with 2 In, edges with 6 La and 6 In, and corners with 6 La. Through its 6 O, In shares faces with 2 La, edges with 6 La, and corners with 6 In (In–O–In 147°).", "The crystal lies 40 meV per atom above another structure of this formula, a measured one (COD 2013696) in space group Pnma. That structure has a formation energy of −2.798 eV per atom and 14.1 Å³ per atom, and is listed with 20 atoms in its primitive cell. On its own mesh of k-points, that structure's gap is 3.5 eV in r²SCAN.", "The relaxed crystal is itself among the listed phases, one built by analogy with a form of LaAlO₃.", "No moments survive from a start with parallel spins.", "The band gap is direct, at Γ."]}, "run_times": {"relaxation_and_ground_state": ["The learned potential PET-MAD, first guess at the structure, which DFT may not use (10 atoms): 13 s on 4 vCPUs (AMD EPYC).", "r²SCAN single point, 3 runs (10 atoms): from 9 s (7×7×7 k-mesh) to 11 s (4×4×4 k-mesh, spin-polarised) on 4 vCPUs (AMD EPYC), summing to 30 s.", "r²SCAN relaxation, 2 runs (10 atoms, 5 steps): 8 s (4×4×4 k-mesh) and 8 s (50 k-points) on 4 vCPUs (AMD EPYC).", "r²SCAN single point with band energies, 3 runs (10 atoms, 4×4×4 k-mesh): from 4 s (bands at 3 k-points) to 8 s (bands at 60 k-points) on 4 vCPUs (AMD EPYC), summing to 17 s.", "Together these used 5.1 vCPU-minutes."]}}